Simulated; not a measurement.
{"formula": "Ti4TaIr5", "space_group": "P4/mmm", "property": "optical response and colour of a metal", "method": {"name": "r²SCAN", "program": "dft", "known_error": "In our tests on 21 metals, its reflectance near 633 nm missed the measured one by 4 percentage points in the median, but by 19 to 28 in copper, TiN and AuAl₂, and in an earlier test by 38 in VN."}, "notes": ["The spectrum is that of independent particles, without local fields or spin–orbit coupling. The free electrons' damping isn't calculated, but taken as 0.1 eV. The transitions between bands are smeared by 0.1 eV, and their lifetimes, which would smooth peaks and dips, are left out.", "A reflectance is a flat surface's at normal incidence, and the colour is that of its mirror reflection in daylight. They and ε are means over polarisations. The film is free-standing and has that mean ε, and the sunlight is AM1.5G. The sphere is far smaller than the wavelength, and a value for a range is a mean over photon energy.", "The lowest plasmon is taken as the first energy at which ε₁ rises through zero with an ε₂ under 2, or under 5 if that zero is sharp. The strongest peak of energy loss can lie far higher. Over 8 eV ε₁ often grazes zero, so the plasmon can be many eV wide, and another zero could have counted. Its energy hasn't been tested against measurement."], "structure": {"cell": {"a": 2.916, "c": 17.699}, "sites": [["Ti", "2g", 0, 0, 0.2045], ["Ti", "2g", 0, 0, 0.4011], ["Ta", "1a", 0, 0, 0], ["Ir", "1d", 0.5, 0.5, 0.5], ["Ir", "2h", 0.5, 0.5, 0.11], ["Ir", "2h", 0.5, 0.5, 0.3005]], "relaxed_in": "r²SCAN", "starting_structure": "a calculated one from the Alexandria database"}, "values": {"unscreened_plasma_energy_of_free_electrons_eV": 5.14, "least_unscreened_plasma_energy_over_polarisations_eV": 4.64, "polarisation_of_plasmon_and_onset": "across c", "lowest_plasmon_eV": 13.3, "interband_onset_eV": null, "reflectance_percent": {"450 nm": 58, "550 nm": 55, "633 nm": 53, "650 nm": 53}, "permittivity_at_633_nm": {"ε1": 16, "ε2": 27}, "interband_ε2": {"0.5 eV": 63, "0.75 eV": 24, "1 eV": 14, "1.25 eV": 13, "1.5 eV": 16, "2 eV": 27, "3 eV": 24, "5 eV": 15}, "colour_CIELAB": {"L*": 79, "a*": -1, "b*": -3, "C*": 3}, "sunlight_absorbed_by_an_opaque_piece_percent": 43, "daylight_through_a_10_nm_film_percent": 14, "width_of_hyperbolic_range_eV": 0.0, "absorption_of_a_small_sphere_in_water_um2_per_um3": {"400 to 700 nm": 8.1, "700 to 1350 nm": 5.5}, "mean_interband_ε2_from_800_to_2500_nm": 21}, "ground_state": {"method": "r²SCAN", "program": "dft", "energy_above_hull_meV_per_atom": 33, "magnetic_order": "none"}, "notes_on_the_results": {"notes": ["The free electrons' plasma energy is 5.14 eV (5.4 across c and 4.6 along c). The plasmon is given for light polarised across c, where the crystal conducts best. That polarisation's ε₁ first rises through zero at 1.03 eV, but with an ε₂ of 15 that is too damped to count as a plasmon. The lowest zero that is sharp, or has little loss, is the plasmon at 13.30 eV.", "Up to 8 eV, the mean ε₂ of the transitions between bands has a local peak of 32 at 2.5 eV. For light polarised across c, the ε₂ of the transitions between bands is already over 1 at 0.3 eV, the lowest energy that is looked at, so no onset is given. A clear window, in which it stays under 1 just above the plasmon, is looked for only where the plasmon lies under 5 eV.", "At 633 nm, depending on the polarisation, it reflects 56% across c and 48% along c, a contrast of 8 points.", "Between 0.5 and 5 eV, a small sphere of it in water absorbs with its most prominent peak at 1.40 eV, where its cross-section for each volume is 6.6 μm² per μm³ and ε is −2.6 + 12i for the polarisation that absorbs most. By 5 eV that cross-section has risen further, to 35. The sphere's plasmon needs ε₁ near −3.5 and a small ε₂.", "From 2.66 eV to 4.12 eV, ε₁ is negative for one polarisation and positive for another, and that is the widest of several such stretches. But to count as hyperbolic it has to be larger in size than ε₂ in both, and no such range is 0.05 eV wide. Within that stretch it comes nearest at 3.49 eV, where ε is −5.1 + 22i across c and 6.0 + 25i along c."]}, "run_times": {"this_property": ["r²SCAN single point with independent-particle optics (10 atoms, 484 k-points, 242-point k-mesh for the optics, 174 bands, k·p interpolation between the k-points): 2.5 min on 4 vCPUs (AMD EPYC)."]}}